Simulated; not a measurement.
{"molecule": "BH2(OEt)", "what": "The cross section and rate for the ionisation of ethoxyborane by electrons, with its polarisability, in the gas", "formula": "C2H7BO", "ligands": {"OEt": "ethoxo"}, "about": "Each species is calculated as one molecule in vacuum, in its lowest form found. Molecules are chosen to fill series, and some have never been made.", "series": ["The ions of MH2(OEt), in the gas", "The ions of B(OEt)X2, in the gas", "The ions of BH2X, in the gas", "The ions of BHₙ(OEt), in the gas", "The ions of BH₃₋ₙ(OEt)ₙ, in the gas"], "method": {"structure": "The lowest form found of the neutral, a singlet, from starts that the learned potential OrbMol-v2 proposed. It was relaxed in ωB97X-D3(BJ), in PySCF.", "cross_section": "The binary-encounter-Bethe (BEB) model of Kim and Rudd (Phys. Rev. A 50, 3954), a formula with no fitted constant, on the binding and kinetic energies of Hartree–Fock orbitals from PySCF 2.15.1. Those are in def2-TZVP. The level with the largest share (92%) of the orbital that ωB97X-D3(BJ)'s ion lacks is moved to ωB97M-V's vertical ionisation energy, as is any that lies above that, and the others keep Hartree–Fock's energies, which are often too deep. The rates depend strongly on those levels, so they're rougher than the peak. It's the total over all the ions that a collision gives, but leaves out excitation followed by autoionisation. Orbitals of like energies are listed together.", "on_G₀W₀'s_levels": "The same sum, on ωB97X-D3(BJ)'s orbitals in that basis, with their binding energies from PySCF's G₀W₀ (density-fitted, by analytic continuation), and with no level moved. Each estimates a band of the photoelectron spectrum, without spin–orbit coupling, though beyond about 20 eV a real band often breaks up into satellites. Levels that DFT puts deeper than 40 eV only keep DFT's energies, and are marked so. A level's make-up is Löwdin's, in the free atoms' orbitals.", "dipole_and_polarisability": "ωB97M-V without its VV10 term, in PySCF, with all electrons in x2c-TZVPPall and diffuse functions. The polarisability is the electronic part alone, from the dipole in small static fields."}, "checks_against_measurements": ["On 13 measured peak cross sections of main-group molecules (etchants, CO2 and halides of Si, Ga, Ge and Sn), BEB on Hartree–Fock's levels is off by a mean of 1.54 Å² (20.6%), and it misses the limits that were set beforehand (20% in values, 50% in their differences, and 85% of those with the right sign). Its mean signed error is -9.8%, and its largest is 3.71 Å². Its differences between related molecules are 38% off, and 10 of the 11 that are clearly not zero have the right sign. On those 13, BEB on G₀W₀'s levels is off by 22.7%, and misses the limits too. On 7 more (alcohols, oxides of nitrogen and C2H2), which are too few to judge, the two are off by 12.5% and 20.6%, or 16.1% and 19.5% with a rough value for SiMe4.", "The rates, and the cross sections away from the peak, aren't checked.", "On 240 measured photoelectron bands up to 20 eV, of 50 small closed-shell molecules with no metal (matched in order), G₀W₀ is off by a mean of 0.24 eV (1.6%) and at most 1.0 eV, which passes the limit of 3% that was set beforehand. On 58 measured first bands of closed shells, many with heavy atoms, G₀W₀ is off by a mean of 0.15 eV (1.3%) and at most 0.5 eV, which passes the limit of 3% that was set beforehand. Radicals' aren't checked.", "On 16 measured polarisabilities (of hydrides, halides, three metallocenes and OsO4), ωB97M-V is off by a mean of 0.31 Å³ (3.6%), which passes the limit of 6% that was set beforehand, as do its trends. It had no case like this one, so this counts as unchecked."], "vertical_ionisation_energy_eV": {"ωB97M-V": 11.14, "PBE0-D3(BJ)": 10.9, "r²SCAN-D4": 10.66, "B2GP-PLYP-D3(BJ)": 11.3, "CCSD(T)": 11.38}, "Hartree–Fock_orbitals_[binding_eV,kinetic_eV,electrons]": [[12.2, 34.4, 2, "moved to the ionisation energy"], [12.8, 47.1, 2], [13.4, 34.5, 2], [14.7, 30.6, 2], [15.2, 36.0, 2], [16.4, 34.2, 4], [18.0, 34.0, 2], [19.9, 41.1, 2], [23.4, 40.1, 2], [27.9, 39.6, 2], [37.4, 70.5, 2], [207.2, 296.7, 2], [306.2, 435.9, 4], [559.7, 794.4, 2]], "BEB_cross_section_Å²": {"12 eV": 0.0836, "15 eV": 0.631, "20 eV": 2.42, "30 eV": 5.5, "50 eV": 8.23, "70 eV": 8.96, "100 eV": 8.89, "200 eV": 7.21, "500 eV": 4.3, "1000 eV": 2.62}, "its_peak": {"eV": 80, "Å²": 9.02}, "BEB_rate_coefficient_for_Maxwellian_electrons_m³_per_s": {"kT = 2 eV": {"value": 9.5e-17, "with_the_methods'_highest_and_lowest_ionisation_energies": [8.8e-17, 1.1e-16]}, "kT = 3 eV": {"value": 1e-15, "with_the_methods'_highest_and_lowest_ionisation_energies": [9.9e-16, 1.1e-15]}, "kT = 5 eV": {"value": 8.5e-15, "with_the_methods'_highest_and_lowest_ionisation_energies": [8.3e-15, 9e-15]}, "kT = 10 eV": {"value": 5.3e-14, "with_the_methods'_highest_and_lowest_ionisation_energies": [5.2e-14, 5.4e-14]}}, "on_G₀W₀'s_levels": {"G₀W₀_levels_[binding_eV,kinetic_eV,electrons,make-up]": [[11.6, 39.6, 2, "39% H 1s, 34% O 2p"], [11.9, 49.2, 2, "49% O 2p, 26% C 2p"], [12.7, 34.9, 2, "40% H 1s, 35% C 2p"], [14.1, 31.6, 2, "47% C 2p, 38% H 1s"], [14.3, 35.3, 2, "32% C 2p, 30% H 1s"], [15.3, 36.5, 2, "32% C 2p, 24% O 2p"], [15.5, 31.4, 2, "35% C 2p, 29% H 1s"], [16.8, 32.7, 2, "47% C 2p, 22% O 2p"], [18.4, 40.5, 2, "31% O 2p, 27% C 2p"], [21.2, 41.7, 2, "31% C 2s, 28% H 1s"], [24.7, 41.1, 2, "52% C 2s, 25% H 1s"], [32.0, 70.8, 2, "63% O 2s"], [186.7, 296.1, 2, "99% B 1s", "DFT's"], [280.3, 435.5, 4, "99% C 1s", "DFT's"], [523.5, 793.8, 2, "100% O 1s", "DFT's"]], "BEB_cross_section_Å²": {"12 eV": 0.0396, "15 eV": 0.749, "20 eV": 2.85, "30 eV": 6.19, "50 eV": 9.06, "70 eV": 9.77, "100 eV": 9.64, "200 eV": 7.77, "500 eV": 4.61, "1000 eV": 2.81}, "its_peak": {"eV": 78, "Å²": 9.82}, "BEB_rate_coefficient_for_Maxwellian_electrons_m³_per_s": {"kT = 2 eV": 1.1e-16, "kT = 3 eV": 1.2e-15, "kT = 5 eV": 9.8e-15, "kT = 10 eV": 6e-14}, "agreement": "Its first level, at 11.55 eV, is 4% above ωB97M-V's vertical ionisation energy. Its peak is 9% above that on Hartree–Fock's levels, and its rate at kT = 3 eV is 15% above theirs."}, "in_ωB97M-V": {"dipole_moment_D": 1.78, "mean_polarisability_Å³": 6.87}, "atoms_in_ωB97X-D3(BJ)_Å": "B 0.000 0.000 0.000; H 0.633 -0.492 -0.889; H -0.795 -0.624 0.654; C 0.506 2.373 2.398; C -0.473 1.989 1.306; O 0.210 1.303 0.254; H -0.004 2.945 3.177; H 1.313 2.983 1.988; H 0.943 1.481 2.854; H -1.271 1.350 1.700; H -0.928 2.879 0.863", "run_times": ["ωB97X-D3(BJ) relaxations of a neutral species, with its vibrations, and its single points in four functionals and with spin–orbit coupling, and its ions at that structure, its Hartree–Fock orbitals and its dipole in small fields, in PySCF (11 atoms): 513 s on 4 vCPUs (AMD EPYC).", "ωB97X-D3(BJ) single points of a neutral and its cation, with the neutral's Hartree–Fock orbitals and G0W0 levels, in PySCF (11 atoms): 27 s on 4 vCPUs (AMD EPYC)."]}